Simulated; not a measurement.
{"series": "cyclo[C(CH3)N(CH3)SiHN(CH3)]*, on the clean faces of conductors", "what_changes": "the face", "about": "These values are gathered from the members' own records, and the series may have further members that aren't given here. A pair of members is compared in the methods that have both. The methods disagree on it if two put it in opposite orders, each by more than any stated margin, and it's otherwise too close to tell if one is within that margin. Signs are counted likewise. A percentage is null where the mean size is within the margin. Agreement between methods doesn't show that they're right.", "quantities": [{"quantity": "the energy of 4 CH4(g) + 2 NH3(g) + SiH4(g) → cyclo[C(CH3)N(CH3)SiHN(CH3)]* + 8 H2(g), in eV", "methods_and_checks": ["Plane-wave PAW DFT. rev-vdW-DF2 made the structures and vibrations, from starts that learned potentials proposed, and r²SCAN+rVV10, optB88-vdW and RPBE are single points on those structures. optB88-vdW is close kin to rev-vdW-DF2, so their agreement shows little, and RPBE has no dispersion, so it binds large fragments too weakly. A star marks what is adsorbed. Each fragment is alone in its cell on a clean face, where a film that grows is crowded and rough. Energies are electronic, with no zero-point energy unless they say so. Against 9 binding energies of H, O and small molecules on Ru, Rh and Ir, derived from measurements, the mean absolute error was 0.33 eV (29% of the mean size) in rev-vdW-DF2, 0.49 (43%) in r²SCAN+rVV10, 0.33 (29%) in optB88-vdW and 0.29 (25%) in RPBE. In rev-vdW-DF2, all of them were too strong. RPBE's error is mostly that of NH₃ and two alkanes, which it binds too weakly or not at all. In rev-vdW-DF2, 7 differences between them of over 0.2 eV (0.61 on average) were 25% off, and 100% had the right sign. So rev-vdW-DF2 missed our pass mark (0.2 eV and 25%, with differences under 50% off and 85% right in sign). Trends between faces are barely tested. No measured case had a halogen, a precursor or a large ligand, or was on Mo or a compound."], "members": [{"member": "Co(0001)", "rev-vdW-DF2": 2.21, "r²SCAN+rVV10": 2.98, "optB88-vdW": 2.23, "RPBE": 5.22}, {"member": "Ir(111)", "rev-vdW-DF2": 0.75, "r²SCAN+rVV10": 0.88, "optB88-vdW": 0.81, "RPBE": 3.77}, {"member": "Ni(111)", "note": "In DFT 2 of its 3 starts didn't stay whole, and the lowest of those became [CH3][N]1[SiH]2[N]([CH3])[C]12[CH3]*, so this minimum may be a high and short-lived one, whose energy is no guide to how strongly the face binds it.", "r²SCAN+rVV10": 2.93, "optB88-vdW": 2.38, "RPBE": 5.24}, {"member": "NiSi(010)", "rev-vdW-DF2": 1.98, "r²SCAN+rVV10": 2.29, "optB88-vdW": 2.01, "RPBE": 4.78}]}]}